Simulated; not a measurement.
{"formula": "LaInTeO6", "space_group": "P312", "property": "large polarons", "method": {"name": "r²SCAN, by Fröhlich's model and Feynman's solution of it, from the band masses, the Born charges and the vibrations at Γ", "program": "dft", "known_error": "In our tests on six simple semiconductors and halides, the electrons' coupling lay within 20% of the value that follows from measurements in five (listed by Devreese, arXiv:cond-mat/0004497) and was half of it in CuCl (whose measured phonon we took from memory), and holes, edges of d or f bands and compounds of Pb, Bi or Po weren't tested."}, "notes": ["Spin–orbit coupling is left out. Where an edge is made of the levels of In or Te, other than s levels, it can change that carrier's mass severalfold, and the other values change with the mass.", "Masses are in electron masses, at the polar phonons' energy from each band edge, and α is the Fröhlich coupling. The model leaves out short-range forces, which can trap a carrier whatever its α.", "Here k is in the reciprocal vectors of the cell that is given.", "The remaining notes are on the crystal's structure and ground state.", "The gap in r²SCAN is typically 20 to 30% too narrow, by our tests."], "structure": {"cell": {"a": 5.402, "c": 5.137}, "sites": [["La", "1a", 0, 0, 0], ["In", "1d", "1/3", "2/3", 0.5], ["Te", "1f", "2/3", "1/3", 0.5], ["O", "6l", 0.38, 0.0317, 0.7144]], "relaxed_in": "r²SCAN", "starting_structure": "a calculated one from the Alexandria database"}, "values": {"electron_frohlich_coupling": 2.31, "electron_polaron_binding_meV": 134, "electron_polaron_mass_m_e": 0.82, "hole_frohlich_coupling": null, "hole_polaron_binding_meV": null, "hole_polaron_mass_m_e": null, "mean_longitudinal_polar_phonon_meV": 56}, "ground_state": {"method": "r²SCAN", "program": "dft", "energy_above_hull_meV_per_atom": 13, "magnetic_order": "none"}, "notes_on_the_results": {"notes": ["ε∞ is 3.69 and ε₀ is 13.6, and 1/ε∞ − 1/ε₀, as a mean over directions, is 0.198. The longitudinal polar modes that screen most lie between 19 and 88 meV. One mean stands for them only roughly.", "Electrons, at Γ: the conductivity mass is 0.52, and α uses ⟨√m⟩² = 0.52. Summed over the polar modes, α is 2.31, and with a mean phonon of 56 meV the length √(ħ/2mω) is 11.4 Å. The polaron is bound by 134 meV, and its mass is 0.82.", "Holes, at a point near k = (0.66, −0.31, 0.18): the conductivity mass is 3.7, and α uses ⟨√m⟩² = 3.9. Summed over the polar modes, α is 6.27, and with a mean phonon of 57 meV the length √(ħ/2mω) is 4.2 Å. The polaron is bound by 401 meV, and its mass is 37. The polaron's binding and mass are unsure, since so strongly coupled a carrier may well trap itself and hop, which a large polaron's model doesn't describe. None of these numbers for the holes counts as a value, since in r²SCAN another valley at a point near k = (0.22, 0, 0), or a flat stretch of the band, lies within 0.05 eV of their edge, and the model leaves that out."]}, "run_times": {"this_property": ["r²SCAN DFPT Γ-point phonons, permittivity and Born charges with their ground state (9 atoms, 81 k-points, further k-points of its own for the field's response): 13 s on 16 vCPUs (AMD EPYC).", "r²SCAN single point with band energies, 4 runs (9 atoms, 81 k-points): from 6 s (bands at 12 k-points) to 22 s (bands at 197 k-points) on 4 vCPUs (AMD EPYC), summing to 46 s.", "Together these used 6.5 vCPU-minutes."]}}